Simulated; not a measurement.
{"formula": "Y2O3", "space_group": "R-3c", "property": "lattice thermal conductivity", "of": {"temperature_K": 300}, "method": {"name": "the phonons' Boltzmann equation with three-phonon, four-phonon and isotope scattering, and wave-like tunnelling between branches, on forces from r²SCAN", "program": "The DFT code, phono3py 4.13 and FourPhonon 1.3, with our own scripts for the force constants", "known_error": "In our test of r²SCAN near 300 K on 44 crystals that are bonded in three dimensions, it lay typically 13% above single crystals' measured values and 50% above polycrystals', and one in ten was off by a factor of 2."}, "notes": ["The conductivity is a mean over directions, for the perfect lattice as it is at 0 K, whether or not that survives to this temperature.", "The force constants were fitted to the forces in 96 randomly displaced supercells, with Born charges found by perturbation theory with r²SCAN.", "The strongest bonds set the cubic forces' share, which says little of a loosely held atom.", "The carriers' medians are weighted by the heat that each mode carries, and that of the free path needn't be the product of the other two. These medians follow whichever modes still carry the heat, so more scattering can raise them.", "Branches are counted from the lowest at each wavevector.", "The phonons' mesh has 1,089 wavevectors, and a listed mode's share of the heat is that of all its equivalent wavevectors together. The modes nearest Γ also stand for the longer waves that the mesh misses, so their shares, and those of the lowest frequencies, depend on the mesh.", "Tunnelling between branches is in the conductivity, and is left out of the shares of the heat and of the medians.", "Wavevectors q are in the reciprocal axes of the conventional cell.", "The remaining notes are on the crystal's structure and ground state.", "The gap in r²SCAN is typically 20 to 30% too narrow, by our tests."], "caution": "The crystal's structure or ground state is in some doubt; see the notes after the results.", "values": {"conductivity_W_per_m_K": 13, "conductivity_by_axis_W_per_m_K": {"a": 13, "b": 13, "c": 12}, "isotopically_pure_conductivity_W_per_m_K": 13, "conductivity_in_100_nm_grains_W_per_m_K": 7.0, "conductivity_by_axis_within_one_100_nm_grain_W_per_m_K": {"a": 7.3, "b": 7.3, "c": 6.5}, "frequency_below_which_heat_is_carried_in_100_nm_grains_cm-1": {"50%": 93, "90%": 217}, "percent_of_heat_by_the_lowest_three_branches_in_100_nm_grains": 64, "lattice_thermal_diffusivity_mm2_per_s": 5.6, "isochoric_heat_capacity_MJ_per_m3_K": 2.32, "heat_carriers": {"median_free_path_nm": 91, "median_speed_km_per_s": 3.4, "median_lifetime_ps": 22, "percent_of_heat_capacity_that_carries_half_the_heat": 0.77}, "frequency_below_which_heat_is_carried_cm-1": {"50%": 69, "90%": 185}, "percent_of_heat_by_frequency_cm-1": {"0 to 25": 7, "25 to 50": 27, "50 to 75": 19, "75 to 100": 21, "100 to 125": 8, "125 to 150": 4, "150 to 175": 3, "175 to 200": 4, "200 to 225": 3, "over 225": 5}, "percent_of_heat_by_branch": {"1": 21, "2": 32, "3": 27, "4": 3, "5": 3, "6": 3, "7 to 30": 12}, "modes_that_carry_the_most_heat": [{"branch": 3, "at": "q = (1/11, 0, 0)", "equivalent_wavevectors": 6, "frequency_cm-1": 44, "speed_km_per_s": 7.2, "lifetime_ps": 62, "percent_of_heat": 6.2}, {"branch": 2, "at": "q = (1/11, 0, 0)", "equivalent_wavevectors": 6, "frequency_cm-1": 22, "speed_km_per_s": 3.6, "lifetime_ps": 160, "percent_of_heat": 4.2}, {"branch": 2, "at": "q = (1/11, 0, 1/3)", "equivalent_wavevectors": 6, "frequency_cm-1": 33, "speed_km_per_s": 3.4, "lifetime_ps": 130, "percent_of_heat": 3.0}, {"branch": 3, "at": "q = (1/11, 0, 1/3)", "equivalent_wavevectors": 6, "frequency_cm-1": 63, "speed_km_per_s": 6.5, "lifetime_ps": 31, "percent_of_heat": 2.7}, {"branch": 3, "at": "q = (0, 0, 1/3)", "equivalent_wavevectors": 2, "frequency_cm-1": 43, "speed_km_per_s": 5.6, "lifetime_ps": 89, "percent_of_heat": 2.6}, {"branch": 1, "at": "q = (0, 1/11, 1/3)", "equivalent_wavevectors": 6, "frequency_cm-1": 33, "speed_km_per_s": 3.4, "lifetime_ps": 110, "percent_of_heat": 2.5}, {"branch": 1, "at": "q = (1/11, 0, 0)", "equivalent_wavevectors": 6, "frequency_cm-1": 22, "speed_km_per_s": 3.5, "lifetime_ps": 96, "percent_of_heat": 2.4}, {"branch": 2, "at": "q = (0, 1/11, 1/3)", "equivalent_wavevectors": 6, "frequency_cm-1": 36, "speed_km_per_s": 3.8, "lifetime_ps": 74, "percent_of_heat": 2.2}], "heat_capacity_weighted_anharmonic_linewidth_percent_of_frequency": 1.6, "cubic_forces_at_classical_thermal_displacements_percent_of_harmonic": 15, "four_phonon_percent_of_heat_carrying_phonons_scattering": 3, "tunnelling_percent_of_conductivity": 2}, "measured": ["Measured on Y2O3 (Ia-3): thermal conductivity 12.72 W/(m K) (300 K).", "Measured on Y2O3 (bixbyite, Ia-3): thermal conductivity 13.6 W/(m K) (303 K, undoped).", "Measured on Y2O3 (Ia-3): thermal conductivity 13.5 W/(m K) (approximate value).", "Measured on Y2O3 (cubic, Ia-3): thermal conductivity 13.4 W/(m K) (single crystal).", "Measured on Y2O3 (Ia-3): thermal conductivity 12.8 W/(m K) (295 K).", "Measured on Y2O3 (Ia-3): thermal conductivity 14 W/(m K) (293 K).", "Measured on Y2O3 (cubic, Ia-3): thermal conductivity 13.5 W/(m K) (single crystal, 300 K)."], "structure": {"cell": {"a": 5.784, "c": 15.079}, "sites": [["Y", "12c", 0, 0, 0.1417], ["O", "18e", 0.2926, 0, 0.25]], "relaxed_in": "r²SCAN", "starting_structure": "a calculated one from the Open Quantum Materials Database"}, "ground_state": {"method": "r²SCAN", "program": "dft", "energy_above_hull_meV_per_atom": 50, "magnetic_order": "none"}, "notes_on_the_results": {"notes": ["The conductivity would be 3% higher without four-phonon scattering, and unchanged in the relaxation-time approximation.", "Our own correction for the longest sound waves, which phono3py's mesh samples poorly, gives 13% of the conductivity.", "The grains' walls are taken to scatter every phonon. The conductivity in grains includes 0.32 W/(m K) of tunnelling, which was calculated again with the walls' scattering added to the modes' widths. The values by axis within one grain include tunnelling.", "By the fitted force constants, the lowest optical mode at Γ is 153 cm⁻¹, moving the atoms mostly along c, with 100% of its kinetic energy on Y; and the lowest mode of the waves that double the cell, at q = (0, 1/2, 1), is 94 cm⁻¹, with 83% of its kinetic energy on Y and 17% on O. A mode can be low because its atoms are heavy, so these shares needn't show which atom is held most loosely.", "A separate calculation of its harmonic spectrum, by frozen waves, found no imaginary mode at its own wavevectors.", "The remaining notes are on the crystal's structure and ground state.", "The crystal lies 50 meV per atom above another structure of this formula, a measured one (COD 1513300) in space group Ia-3."]}, "run_times": {"this_property": ["Drawing of randomly displaced supercells: 2 s on 4 vCPUs (AMD EPYC).", "r²SCAN single point, 88 runs: from 9 s (30 atoms, 6 k-points) to 25 s (40 atoms, 12 k-points) on 4 vCPUs (AMD EPYC), summing to 23 min.", "r²SCAN single point, 12 runs (50 atoms): from 7 s (2×2×2 k-mesh) to 10 s (9 k-points) on 16 vCPUs (AMD EPYC), summing to 99 s.", "r²SCAN DFPT permittivity and Born charges with their ground state (10 atoms, 4×4×4 k-mesh, further k-points of its own for the field's response): 16 s on 4 vCPUs (AMD EPYC).", "phono3py and FourPhonon, phonon Boltzmann transport with three-phonon scattering and randomly sampled four-phonon processes, after a fit of force constants to given forces (10 atoms, 1,089 three-phonon q-points): 3.8 min on 16 vCPUs (AMD EPYC).", "Together these used 3.0 vCPU-hours."]}}